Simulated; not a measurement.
{"material": "amorphous Si₂₅Te₇₅", "nominal_atomic_percent": {"Si": 25.0, "Te": 75.0}, "how_its_cells_were_made": "A learned potential (a NEP) cooled 6 melts of about 100 atoms (starting temperature 1200 K) at 0.7 K/ps, under 0.3 GPa, and another, PET-MAD, annealed them. VASP, in r²SCAN+rVV10 without spin, then relaxed each glass's atoms and volume at 0 K. The melts were cooled under a load, which was chosen to bring six trial glasses near their measured densities. So fast a quench leaves more disorder than a real glass has, and the composition may really crystallise or unmix.", "cell": "Number 3 of 6. One cell's values scatter about the glass's.", "atoms_in_the_cell": {"Si": 25, "Te": 75}, "structure": {"method": "A learned potential's quench, last relaxed in r²SCAN+rVV10 by our DFT code.", "cubic_cell_side_angstrom": 15.274, "positions_angstrom": {"Si": [[5.52, 5.14, 4.44], [12.05, 6.56, 10.8], [9.3, 11.83, 1.03], [10.99, 12.37, 13.12], [14.52, 11.79, 13.75], [0.4, 1.53, 13.82], [4.08, 11.42, 2.46], [3.21, 10.16, 8.91], [10.64, 14.81, 9.75], [12.31, 0.79, 6.74], [7.46, 10.89, 4.19], [14.97, 10.47, 7.97], [14.45, 3.79, 10.73], [12.16, 7.99, 7.39], [13.13, 4.22, 2.17], [3.15, 4.28, 1.61], [0.02, 2.32, 0.73], [9.56, 14.45, 7.67], [3.57, 7.9, 2.65], [7.11, 6.17, 12.27], [5.36, 1.91, 6.62], [14.2, 7.29, 10.18], [5.45, 8.15, 9.94], [8.61, 1.18, 6.85], [9.72, 4.85, 13.36]], "Te": [[14.7, 4.73, 0.27], [9.43, 3.27, 1.71], [3.1, 8.44, 10.75], [2.84, 1.77, 9.6], [6.44, 2.22, 13.4], [11.69, 6.48, 13.3], [5.15, 0.38, 11.85], [12.42, 10.38, 13.79], [9.26, 0.9, 11.26], [14.49, 14.52, 4.01], [11.34, 13.86, 5.95], [5.17, 7.68, 4.65], [7.82, 12.63, 7.91], [10.99, 5.53, 1.82], [7.06, 0.37, 0.15], [13.11, 11.87, 2.16], [5.04, 11.91, 11.56], [2.93, 5.03, 14.45], [7.92, 4.65, 5.03], [10.76, 7.22, 5.46], [8.64, 6.37, 7.11], [1.95, 6.01, 2.99], [2.56, 2.61, 13.12], [10.61, 8.14, 9.41], [7.12, 8.63, 11.77], [0.52, 3.19, 8.67], [14.26, 6.6, 7.76], [5.1, 10.81, 0.23], [2.08, 2.05, 2.18], [7.81, 5.86, 14.66], [11.31, 12.44, 10.62], [5.05, 11.21, 4.82], [2.05, 9.92, 2.79], [9.01, 10.79, 6.15], [7.1, 13.87, 10.95], [5.55, 9.78, 8.05], [0.89, 12.69, 5.31], [10.3, 9.78, 2.05], [7.68, 12.89, 2.62], [14.63, 1.34, 5.82], [12.9, 10.26, 6.57], [13.59, 8.16, 1.53], [4.89, 5.11, 11.56], [0.05, 8.04, 14.53], [11.85, 14.52, 14.23], [13.1, 1.7, 1.85], [12.07, 4.19, 9.88], [14.06, 7.45, 4.16], [0.43, 5.84, 11.61], [2.87, 12.47, 9.91], [1.32, 10.32, 13.78], [10.14, 2.55, 14.4], [3.87, 3.78, 5.79], [5.61, 4.26, 2.07], [14.98, 13.11, 0.65], [13.65, 2.16, 12.49], [7.02, 2.26, 8.51], [1.79, 9.52, 6.91], [10.97, 13.79, 1.44], [8.62, 11.89, 13.88], [14.1, 4.63, 4.46], [6.92, 0.74, 4.98], [1.41, 14.54, 13.18], [8.76, 4.72, 11.03], [4.68, 14.21, 15.08], [7.82, 8.71, 2.96], [10.62, 2.61, 6.18], [3.58, 0.27, 7.42], [3.57, 13.88, 2.34], [5.72, 5.83, 9.01], [14.45, 13.47, 11.84], [14.74, 9.76, 10.39], [0.03, 13.0, 7.93], [12.85, 0.63, 9.21], [4.72, 7.99, 0.41]]}}, "density": {"method": "The volume that VASP's r²SCAN+rVV10 gave after the learned potential's quench.", "known_error": "It was about 4% under the measured density in 32 chalcogenide glasses and films.", "g_per_cm3": 4.79}, "thermal_conductivity": {"method": "Calculated by the harmonic theory of Allen and Feldman, in r²SCAN+rVV10 without spin, by our plane-wave PAW DFT code. That relaxed the cell's atoms again at its volume, to 0.003 eV/Å, and found its force constants by perturbation theory, at 300 eV and Γ. They were interpolated to 4×4×4 wavevectors, with the long-ranged forces of the Born charges. A mode's diffusivity sums its couplings to the others by the heat flux, and we gave that sum's delta function a Gaussian's standard deviation of 0.3 meV, which is four spacings of the lower half of the modes. The modes have Bose–Einstein statistics, and the structure is frozen at every temperature. Anharmonicity, the long free paths of sound waves, any electrons' heat and a film's interfaces are left out.", "known_error": "It usually reads low, and it failed its check on changes. For about 35 chalcogenide glasses and films at room temperature, it gave a median of about 0.75 of the measured value, and 0.6 to 1.15 for eight in ten. Most bulk selenides read about 0.7, as did Ge₂Sb₂Te₅, the best-measured film, while one laboratory's films and two Te-rich glasses mostly read high. It followed the changes among bulk Ge–Ga–Se glasses, but among like tellurides it did worse than assuming none. Other temperatures are unchecked, and many such glasses soften or crystallise below 600 K.", "at_300_k_w_per_m_k": 0.109, "along_x_y_and_z_at_300_k_w_per_m_k": [0.118, 0.109, 0.099], "by_temperature_w_per_m_k": {"100 K": 0.0999, "150 K": 0.104, "200 K": 0.107, "250 K": 0.108, "300 K": 0.109, "400 K": 0.11, "500 K": 0.11, "600 K": 0.11}}, "dielectric_response": {"method": "Perturbation theory in r²SCAN+rVV10 by our DFT code, on one shifted k-point, with the ions' part from the harmonic modes at Γ. One soft mode can dominate that part in a cell.", "known_error": "These weren't checked against measurements, and defect levels in a quenched cell's gap can inflate them. In 99 chalcogenide cells the electronic constant was a median 6% above that of a method in VASP, and the static one 9%. In this cell, the program warned that the k-points may be too few for this response.", "electronic_dielectric_constant": 10.7, "static_dielectric_constant": 14.5, "mean_born_charges_e": {"Si": 1.84, "Te": -0.61}}, "run_times": ["r²SCAN+rVV10 relaxation, perturbation theory with a field and Allen–Feldman sums in our DFT code (100 atoms): 2,723 s on 16 vCPUs (AMD EPYC)."]}